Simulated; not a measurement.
{"formula": "Rb4PtO4", "space_group": "C2/m", "property": "electric field gradients and quadrupole couplings", "method": {"name": "r²SCAN", "program": "dft", "known_error": "In our tests on 74 crystals, none a known magnet or with a U, 83 quadrupole couplings lay typically 10% from the measured ones, but small ones can be far off, and in four salts with nearly degenerate d orbitals Fe's Mössbauer splittings were mostly 1.6 to 3 times too large."}, "notes": ["The gradients are for atoms at rest. Vzz is the tensor's principal value of largest size. A coupling is the size of eQVzz/h, for the isotope's tabulated quadrupole moment Q (Stone, IAEA, INDC(NDS)-0833, 2021). A site's number counts its element's sites in the structure's order.", "Spin–orbit coupling is left out, which can move the gradients at and beside Pt. In our tests it moved some heavy elements' by next to nothing, and Bi's in Bi₂Se₃ by over half.", "The remaining notes are on the crystal's structure and ground state.", "The magnetic orders were compared without spin–orbit coupling, which is strong on Pt, and can change which is lowest.", "r²SCAN can choose the wrong magnetic order, or give one to a crystal that really has none."], "caution": "Some of these results are doubtful; see the notes after them.", "structure": {"cell": {"a": 9.592, "b": 6.523, "c": 6.347, "beta": 105.81}, "sites": [["Rb", "4i", 0.189, 0, 0.5912], ["Rb", "4i", 0.3769, 0, 0.1451], ["Pt", "2a", 0, 0, 0], ["O", "8j", 0.1062, 0.21, 0.196]], "relaxed_in": "r²SCAN", "starting_structure": "a calculated one, made by putting other elements into a structure from the Materials Project or the Crystallography Open Database and relaxing it with the learned potential PET-OMat"}, "values": {"sites": {"Rb1": {"Vzz_1e21_V_per_m2": 7.24, "asymmetry": 0.96, "Vzz_axis": "at 80° to its shortest bond (to O)", "isotope": "87Rb", "quadrupole_coupling_size_MHz": 23.4, "highest_NQR_line_MHz": 13.4}, "Rb2": {"Vzz_1e21_V_per_m2": 8.77, "asymmetry": 0.54, "Vzz_axis": "at 87° to its shortest bond (to O)", "isotope": "87Rb", "quadrupole_coupling_size_MHz": 28.3, "highest_NQR_line_MHz": 14.8}, "Pt": {"Vzz_1e21_V_per_m2": null}, "O": {"Vzz_1e21_V_per_m2": 9.83, "asymmetry": 0.23, "isotope": "17O", "quadrupole_coupling_size_MHz": 6.08, "highest_NQR_line_MHz": 1.81}}}, "ground_state": {"method": "r²SCAN", "program": "dft", "energy_above_hull_meV_per_atom": 0, "magnetic_order": "antiferromagnetic"}, "notes_on_the_results": {"notes": ["In 10²¹ V/m², Vzz comes out as −23.1 (asymmetry 0.83) at Pt. That isn't given as a value, since it's what is left of large parts that cancel, on which our codes have disagreed.", "The gradients are those of the magnetic state, whose order, uneven filling of the orbitals or slight distortion can give a site a gradient or an asymmetry that the structure's symmetry forbids. Where it makes a site's atoms differ, the largest is given. Vzz runs from −8.56 to +9.83 at O. An NQR line leaves out the hyperfine field of that order, which would split it.", "Where the asymmetry is near 1, Vzz's sign and axis say little.", "The remaining notes are on the crystal's structure and ground state.", "Learned potentials relaxed some other structures of this formula and put them higher, and DFT didn't calculate them, so one may still be lower.", "In its magnetic order, a distortion strains the crystal by up to 0.5% and shifts atoms by up to 0.04 Å, which is averaged out in the structure that is given.", "Without a U, the gap in r²SCAN of a compound with moments on an open d shell can be several times too narrow."]}, "run_times": {"this_property": ["r²SCAN single point with electric field gradients (18 atoms, 270 k-points, spin-polarised): 1.9 min on 16 vCPUs (Intel Xeon)."]}}